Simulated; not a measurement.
{"formula": "Mg3InGa", "space_group": "P2_1/m", "property": "plasma frequency and Fermi velocity", "method": {"name": "r²SCAN", "program": "The DFT code and BoltzTraP2 26.3.1", "known_error": "In our tests on 28 metals, its plasma frequencies missed the measured ones by 13% in the median and were mostly too high, most of all in the magnets Fe and FeSn, at 1.7 and 2.6 times the measured."}, "notes": ["BoltzTraP2 interpolated the bands from 15336 irreducible k-points. The sums over the Fermi surface are at 300 K, without spin–orbit coupling. The plasma frequency is Drude's, unscreened. All electrons are taken to have one mean free path λ, which isn't calculated. Correlations that make electrons heavier are left out."], "values": {"plasma_frequency_eV": 7.04, "rms_fermi_velocity_1e5_m_per_s": 11.2, "resistivity_times_mean_free_path_1e-16_ohm_m2": 11.9, "lowest_plasma_frequency_eV": 6.66, "highest_plasma_frequency_eV": 7.59, "resistivity_times_mean_free_path_along_best_axis_1e-16_ohm_m2": 10.4, "resistivity_times_mean_free_path_along_worst_axis_1e-16_ohm_m2": 13.1}, "structure": {"cell": {"a": 5.232, "b": 5.097, "c": 8.301, "beta": 107.58}, "sites": [["Mg", "2e", 0.0106, 0.25, 0.3895], ["Mg", "2e", 0.6147, 0.25, 0.6044], ["Mg", "2e", 0.8064, 0.25, 0.9981], ["In", "2e", 0.2128, 0.25, 0.796], ["Ga", "2e", 0.4146, 0.25, 0.2098]], "relaxed_in": "r²SCAN", "starting_structure": "a calculated one from the Alexandria database"}, "ground_state": {"method": "r²SCAN", "program": "dft", "energy_above_hull_meV_per_atom": 65, "magnetic_order": "none"}, "notes_on_the_results": {"notes": ["The plasma frequency is 7.59 eV along b, 6.84 at 22° from the normal to the bc plane and 6.66 at 4° from [10−1], with a root mean square of 7.04. On their own k-mesh, these sums have 0.32 states per eV and atom at the Fermi level.", "The resistivity times λ is 10.4 × 10⁻¹⁶ Ω m² along b, 12.4 at 19° from [101] and 13.1 at 7° from [10−1], with a harmonic mean of 11.9.", "The remaining notes are on the crystal's structure and ground state.", "The crystal's relaxation began in space group P2_1 with 10 atoms in the primitive cell, and ended within 0.03 Å of the higher symmetry of space group P2_1/m."]}, "run_times": {"this_property": ["r²SCAN single point with band energies, 18 runs (10 atoms, 216 k-points): from 9 s (bands at 98 k-points) to 51 s (bands at 2,556 k-points) on 16 vCPUs, summing to 9.1 min.", "BoltzTraP2, band interpolation and Boltzmann transport, 4 runs (10 atoms, 6 bands): from 14 s (280 irreducible k-points) to 30 s (2,055 irreducible k-points) on 4 vCPUs (AMD EPYC), summing to 75 s.", "BoltzTraP2, band interpolation and Boltzmann transport, 2 runs (10 atoms, 6 bands): 79 s (5,473 irreducible k-points) and 14 min (15,336 irreducible k-points) on 32 vCPUs (Intel Xeon).", "Together these used 11 vCPU-hours."]}}